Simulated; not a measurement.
{"material": "TaIr on α-Ga₂O₃(0001)", "family": "contacts to zinc oxide and gallium oxide", "design": {"semiconductor": "alpha-Ga2O3", "face": "(0001)", "contact": "TaIr"}, "name": "TaIr on α-Ga₂O₃(0001)", "semiconductor": "alpha-Ga2O3", "semiconductor_face": "(0001)", "contact": "TaIr", "contact_structure": "relaxed from COD 1523600", "contact_space_group": "Pmma", "spin": "none, so any magnetic order is left out", "terminating_element": null, "segregated_element": null, "method": "Periodic cells of alternating semiconductor and contact, each with two interfaces and its own orientation of the contact, which takes the strain. The learned potential PET-MAD chose each cell's endings and arrangement. Our DFT code then relaxed all but the semiconductor's middle in r²SCAN (PAW, 480 eV). A barrier joins r²SCAN's Fermi level to the bulk's HSE06 band edges through the electrostatic potential in that middle, with spin–orbit coupling in the valence edge. It and the interface energy are means of the cell's two interfaces. The interface energy is against the bulk semiconductor and the strained contact, whose strain energy is the learned potential's, at the chemical potentials given, which are in the middle of any range that is left free, and against the pure element for any added atoms. That with no reservoir has each cell at the potentials that favour it least, of those that the two crystals allow. A relaxation has settled once its forces are under 0.12 eV/Å and the next step promises under 0.03 eV, or once they are under 0.35 eV/Å and two steps have gained under 0.03 eV.", "check_against_measurements": {"summary": "This method failed its comparison with measurements on such contacts. Against published electron barriers of 28 contacts on ZnO and β-Ga₂O₃, it was 0.57 eV off (root mean square), and 0.28 eV too low on average. The difference between two contacts was 0.75 eV off, which is worse than the 0.25 eV of predicting none, as it makes barriers vary with the metal far more than measured ones do. Compounds and interface energies are unchecked. That comparison came before the search was made to favour stoichiometric faces, and a rerun of most of its cases was still worse than predicting none. The calculated gaps of ZnO and β-Ga₂O₃ are only 2.50 and 4.19 eV, against a measured 3.35 (as quoted in Allen's thesis, University of Canterbury, 2008) and 4.88 (as quoted by Mock et al., Physical Review B 96, 245205, 2017), so hole barriers are probably too low. So these values are this method's, and aren't known to be a real contact's.", "properties": {}}, "notes": ["with one cell, the barrier is that of the arrangement found, and another search could give a different one", "every interface is clean and at 0 K; the search lets the outer 3 to 4 Å of each crystal mix, which for a reactive metal can take up most or all of the contact, as that may be only 11 Å thick", "the search is short and can miss the lowest arrangement, and the barriers have no image lowering or band bending", "the k-mesh is shifted to leave out the zone's centre, so states at a band's very edge aren't sampled; a negative barrier means that the Fermi level lies in the band, and its size is rough", "VASP supplied the band edges' small steps from the k-mesh to the true extrema, and the spin–orbit shift", "in choosing the cells, any more or less O than a stoichiometric face has was priced at whichever end of the semiconductor's range of chemical potentials favours it least"], "electron_barrier_eV": 0.38, "hole_barrier_eV": 4.25, "hse06_band_gap_eV": 4.62, "interface_energy_J_per_m2": 1.6, "interface_energy_with_no_reservoir_J_per_m2": 1.6, "values_are": "means over the cells", "cells_without_a_result": 0, "barrier_standard_error_eV": 0.27, "barrier_standard_error_is": "from the 0.27 eV by which such a contact's cells usually scatter", "chemical_potentials_against_the_elements_eV": {"Ga": -2.59, "O": -1.72, "Ta": -0.64, "Ir": -0.64}, "cells": [{"contact_face": "(100)", "contact_strains_percent": [3.3, 0.5], "area_angstrom2": 43.0, "formula": "Ga36Ir18O54Ta18", "electron_barrier_eV": 0.38, "hole_barrier_eV": 4.25, "interface_energy_J_per_m2": 1.6, "depth_of_the_deepest_atom_whose_bonding_differs_from_the_bulks_angstrom": 3.8, "k_mesh": [6, 4, 1], "largest_force_eV_per_angstrom": 0.056, "relaxation_settled": true, "thickest_mixed_layer_angstrom": 0.0, "contact_atoms": 36, "contact_atoms_over_3.6_angstrom_from_the_semiconductors": 24, "structure_from_the_learned_potential": {"lattice_angstrom": [[4.984, 0.0, 0.0], [0.0, 8.633, 0.0], [-2.41, 4.129, 35.131]], "species": ["Ta", "Ta", "Ta", "Ir", "Ir", "Ir", "Ir", "Ir", "Ir", "Ta", "Ta", "Ta", "Ga", "Ga", "O", "O", "O", "O", "O", "O", "Ga", "Ga", "Ga", "Ga", "O", "O", "O", "O", "O", "O", "Ga", "Ga", "Ga", "Ga", "O", "O", "O", "O", "O", "O", "Ga", "Ga", "Ga", "Ga", "O", "O", "O", "O", "O", "O", "Ga", "Ga", "Ga", "Ga", "O", "O", "O", "O", "O", "O", "Ga", "Ga", "Ga", "Ga", "O", "O", "O", "O", "O", "O", "Ga", "Ga", "Ga", "Ga", "O", "O", "O", "O", "O", "O", "Ga", "Ga", "Ga", "Ga", "O", "O", "O", "O", "O", "O", "Ga", "Ga", "Ga", "Ga", "O", "O", "O", "O", "O", "O", "Ga", "Ga", "Ta", "Ta", "Ta", "Ir", "Ir", "Ir", "Ir", "Ir", "Ir", "Ta", "Ta", "Ta", "Ta", "Ta", "Ta", "Ir", "Ir", "Ir", "Ir", "Ir", "Ir", "Ta", "Ta", "Ta"], "cartesian_positions_angstrom": [[1.717, 4.418, -14.315], [1.716, 7.262, -14.307], [1.694, 1.532, -14.302], [4.145, 2.977, -14.01], [4.154, 5.845, -13.98], [4.137, 0.087, -13.955], [1.62, 2.989, -12.13], [1.658, 0.074, -12.09], [1.618, 5.875, -12.084], [4.016, 1.559, -11.66], [4.252, 7.245, -11.646], [4.086, 4.41, -11.474], [1.335, 1.617, -10.102], [2.011, 7.136, -9.885], [4.301, 1.379, -9.71], [3.866, 4.448, -9.629], [3.987, 7.332, -9.607], [1.512, 0.074, -8.908], [1.356, 5.719, -8.843], [1.831, 2.674, -8.723], [4.698, 8.638, -8.332], [2.534, 4.337, -8.289], [0.137, 5.749, -7.424], [2.307, 1.52, -7.342], [3.32, 5.678, -6.958], [3.375, 0.027, -6.941], [3.276, 3.052, -6.719], [0.59, 1.316, -6.709], [0.718, 7.368, -6.733], [0.996, 4.282, -6.679], [-0.036, 2.895, -5.853], [2.498, 7.181, -5.942], [5.012, 0.007, -5.314], [2.471, 4.286, -5.31], [1.769, 8.512, -4.542], [4.2, 1.552, -4.5], [1.501, 2.857, -4.492], [4.207, 4.213, -4.5], [1.746, 5.887, -4.546], [4.003, 7.192, -4.569], [2.492, 1.439, -3.657], [0.0, 5.755, -3.657], [0.0, 2.878, -3.064], [2.492, 7.194, -3.064], [0.757, 4.445, -2.24], [3.249, 2.75, -2.24], [0.979, 1.439, -2.24], [3.249, 0.128, -2.24], [0.757, 7.066, -2.24], [3.471, 5.755, -2.24], [2.492, 4.316, -1.417], [0.0, 0.0, -1.417], [2.492, 1.439, -0.823], [0.0, 5.755, -0.823], [4.228, 1.311, 0.0], [1.736, 3.006, 0.0], [4.005, 4.316, 0.0], [1.736, 5.627, 0.0], [4.228, 7.322, 0.0], [1.513, 8.633, 0.0], [0.0, 2.878, 0.823], [2.492, 7.194, 0.823], [2.492, 4.316, 1.417], [4.984, 8.633, 1.417], [3.249, 5.884, 2.24], [0.757, 4.188, 2.24], [3.471, 2.878, 2.24], [0.757, 1.567, 2.24], [3.249, 8.505, 2.24], [0.979, 7.194, 2.24], [0.0, 5.755, 3.064], [2.492, 1.439, 3.064], [0.0, 2.878, 3.657], [2.492, 7.194, 3.657], [1.71, 2.764, 4.5], [4.259, 4.438, 4.542], [1.51, 5.757, 4.567], [4.239, 7.062, 4.547], [1.716, 0.104, 4.499], [3.994, 1.459, 4.494], [2.518, 4.31, 5.312], [4.965, 8.663, 5.313], [0.004, 5.769, 5.941], [2.458, 1.422, 5.853], [3.487, 0.034, 6.679], [3.207, 5.582, 6.734], [3.082, 3.003, 6.712], [0.785, 1.265, 6.718], [0.882, 4.288, 6.933], [0.829, 7.273, 6.95], [4.802, 2.796, 7.343], [2.628, 7.203, 7.43], [0.047, 8.612, 8.289], [2.213, 4.31, 8.318], [4.331, 1.642, 8.724], [3.86, 7.228, 8.838], [4.009, 4.24, 8.904], [1.398, 8.507, 9.61], [1.502, 5.624, 9.59], [1.813, 2.942, 9.709], [4.506, 5.807, 9.878], [3.815, 2.696, 10.098], [1.621, 8.538, 11.456], [1.763, 5.714, 11.62], [1.519, 2.762, 11.664], [4.122, 7.073, 12.075], [4.17, 4.237, 12.081], [4.134, 1.32, 12.118], [1.63, 4.236, 13.949], [1.612, 7.106, 13.973], [1.595, 1.338, 14.001], [4.025, 2.777, 14.293], [4.058, 5.68, 14.293], [4.036, 8.524, 14.305], [0.913, 5.665, 16.412], [0.91, 8.54, 16.42], [0.913, 2.788, 16.407], [3.33, 4.224, 16.448], [3.323, 7.098, 16.456], [3.328, 1.346, 16.454], [0.014, 4.224, 18.676], [0.013, 7.099, 18.673], [0.021, 1.349, 18.666], [2.424, 5.658, 18.703], [2.432, 8.538, 18.7], [2.43, 2.781, 18.704]]}, "structure_relaxed_in_r2scan": {"lattice_angstrom": [[4.984, 0.0, 0.0], [0.0, 8.633, 0.0], [-2.305, 4.133, 34.973]], "species": ["Ta", "Ta", "Ta", "Ir", "Ir", "Ir", "Ir", "Ir", "Ir", "Ta", "Ta", "Ta", "Ga", "Ga", "O", "O", "O", "O", "O", "O", "Ga", "Ga", "Ga", "Ga", "O", "O", "O", "O", "O", "O", "Ga", "Ga", "Ga", "Ga", "O", "O", "O", "O", "O", "O", "Ga", "Ga", "Ga", "Ga", "O", "O", "O", "O", "O", "O", "Ga", "Ga", "Ga", "Ga", "O", "O", "O", "O", "O", "O", "Ga", "Ga", "Ga", "Ga", "O", "O", "O", "O", "O", "O", "Ga", "Ga", "Ga", "Ga", "O", "O", "O", "O", "O", "O", "Ga", "Ga", "Ga", "Ga", "O", "O", "O", "O", "O", "O", "Ga", "Ga", "Ga", "Ga", "O", "O", "O", "O", "O", "O", "Ga", "Ga", "Ta", "Ta", "Ta", "Ir", "Ir", "Ir", "Ir", "Ir", "Ir", "Ta", "Ta", "Ta", "Ta", "Ta", "Ta", "Ir", "Ir", "Ir", "Ir", "Ir", "Ir", "Ta", "Ta", "Ta"], "cartesian_positions_angstrom": [[1.646, 4.413, -14.256], [1.652, 7.262, -14.209], [1.624, 1.538, -14.221], [4.093, 2.973, -13.988], [4.099, 5.841, -13.973], [4.09, 0.083, -13.953], [1.651, 3.0, -12.077], [1.615, 0.07, -12.03], [1.559, 5.852, -12.031], [4.0, 1.568, -11.628], [4.172, 7.229, -11.629], [4.084, 4.402, -11.412], [1.277, 1.676, -10.071], [1.974, 7.16, -9.882], [4.262, 1.415, -9.647], [3.926, 4.45, -9.536], [3.953, 7.308, -9.557], [1.484, 0.107, -8.846], [1.392, 5.754, -8.778], [1.792, 2.698, -8.666], [4.641, 8.64, -8.393], [2.541, 4.343, -8.301], [0.127, 5.748, -7.429], [2.296, 1.501, -7.352], [3.327, 5.656, -6.876], [3.401, 0.026, -6.912], [3.265, 3.03, -6.672], [0.623, 1.325, -6.624], [0.732, 7.336, -6.661], [0.974, 4.305, -6.618], [-0.037, 2.899, -5.844], [2.502, 7.171, -5.938], [5.017, 0.002, -5.326], [2.471, 4.284, -5.318], [1.766, 8.506, -4.501], [4.208, 1.544, -4.459], [1.504, 2.874, -4.442], [4.199, 4.206, -4.457], [1.757, 5.878, -4.494], [4.001, 7.197, -4.532], [2.492, 1.439, -3.657], [0.0, 5.755, -3.657], [0.0, 2.878, -3.064], [2.492, 7.194, -3.064], [0.757, 4.445, -2.24], [3.249, 2.75, -2.24], [0.979, 1.439, -2.24], [3.249, 0.128, -2.24], [0.757, 7.066, -2.24], [3.471, 5.755, -2.24], [2.492, 4.316, -1.417], [0.0, 0.0, -1.417], [2.492, 1.439, -0.823], [0.0, 5.755, -0.823], [4.228, 1.311, 0.0], [1.736, 3.006, 0.0], [4.005, 4.316, 0.0], [1.736, 5.627, 0.0], [4.228, 7.322, 0.0], [1.513, 8.633, 0.0], [0.0, 2.878, 0.823], [2.492, 7.194, 0.823], [2.492, 4.316, 1.417], [4.984, 8.633, 1.417], [3.249, 5.884, 2.24], [0.757, 4.188, 2.24], [3.471, 2.878, 2.24], [0.757, 1.567, 2.24], [3.249, 8.505, 2.24], [0.979, 7.194, 2.24], [0.0, 5.755, 3.064], [2.492, 1.439, 3.064], [0.0, 2.878, 3.657], [2.492, 7.194, 3.657], [1.714, 2.774, 4.461], [4.262, 4.443, 4.501], [1.509, 5.75, 4.535], [4.25, 7.074, 4.492], [1.704, 0.11, 4.461], [3.994, 1.443, 4.441], [2.53, 4.313, 5.329], [4.959, 8.667, 5.318], [0.013, 5.779, 5.939], [2.448, 1.418, 5.846], [3.464, 0.016, 6.62], [3.229, 5.616, 6.65], [3.113, 2.989, 6.62], [0.767, 1.285, 6.681], [0.903, 4.29, 6.933], [0.829, 7.294, 6.885], [4.777, 2.816, 7.359], [2.618, 7.198, 7.413], [0.034, 8.61, 8.31], [2.117, 4.31, 8.428], [4.269, 1.625, 8.676], [3.86, 7.202, 8.782], [3.945, 4.219, 8.863], [1.403, 8.507, 9.564], [1.433, 5.647, 9.578], [1.754, 2.898, 9.672], [4.439, 5.801, 9.896], [3.753, 2.641, 10.088], [1.562, 8.544, 11.435], [1.651, 5.728, 11.646], [1.484, 2.753, 11.656], [4.012, 7.097, 12.051], [4.084, 4.247, 12.05], [4.113, 1.318, 12.097], [1.613, 4.231, 13.972], [1.596, 7.106, 13.994], [1.588, 1.339, 14.009], [4.032, 2.78, 14.236], [4.062, 5.688, 14.235], [4.048, 8.533, 14.277], [0.935, 5.658, 16.347], [0.944, 8.538, 16.357], [0.938, 2.788, 16.343], [3.354, 4.225, 16.391], [3.345, 7.096, 16.408], [3.348, 1.348, 16.405], [0.035, 4.222, 18.608], [0.035, 7.096, 18.587], [0.042, 1.349, 18.584], [2.442, 5.656, 18.644], [2.443, 8.538, 18.639], [2.454, 2.783, 18.648]]}}], "run_times": ["structure search with the learned potential PET-MAD (126 atoms): 1,201 s on 16 vCPUs (AMD EPYC).", "r²SCAN relaxation in our DFT code (126 atoms): 183 s on 16 vCPUs (AMD EPYC).", "r²SCAN single point in our DFT code (126 atoms): 362 s on 16 vCPUs (AMD EPYC)."]}